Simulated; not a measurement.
{"formula": "Zn4TeSe3", "space_group": "R3m", "property": "point defect", "of": {"defect": "interstitial Te"}, "method": {"name": "HSE06 supercell at one k-point, with the atoms held where r²SCAN+rVV10 left them after a search in PBEsol, and corrected for its size", "program": "VASP 6.6.1, with our DFT code for the band gap and the permittivities, and pydefect 0.10.1 for the correction", "known_error": "This sort of defect wasn't checked systematically, but donors' levels deeper than 0.1 eV were 0.3 eV from measured ones on average, and anion vacancies' 0.5 eV."}, "notes": ["Charges from 0 to −2 were calculated, in a supercell of 56 atoms whose images lie 10.8 Å apart. There, at one mean-value k-point, away from Γ, VASP relaxed twelve defect structures with PBEsol, and then, with r²SCAN+rVV10, the best at each charge that the defect held. A relaxation stops, often at its first step in the second functional, once it is predicted to gain under 4 meV more in the first or 8 meV in the second, and that gain is counted. One that runs out of steps may have up to 50 meV left. The size correction (after Kumagai and Oba) uses a static permittivity of 9.6 to 9.8 by axis.", "Only its likeliest places were calculated, so a lower one may have been missed. Only the nearest neighbours are listed, so longer bonds may be left out.", "The remaining notes are on the crystal's structure and ground state.", "Without spin–orbit coupling, a narrow gap in r²SCAN+rVV10 of a compound of Sb, Te, Hg or Tl can be too wide as well as too narrow.", "With spin–orbit coupling a gap in r²SCAN+rVV10 is usually too narrow, so it needn't be nearer the real one than the gap without."], "structure": {"cell": {"a": 4.07, "c": 39.843}, "sites": [["Zn", "3a", 0, 0, 0], ["Zn", "3a", 0, 0, 0.2418], ["Zn", "3a", 0, 0, 0.4943], ["Zn", "3a", 0, 0, 0.7469], ["Te", "3a", 0, 0, 0.3077], ["Se", "3a", 0, 0, 0.061], ["Se", "3a", 0, 0, 0.5557], ["Se", "3a", 0, 0, 0.8083]], "relaxed_in": "r²SCAN+rVV10", "starting_structure": "a calculated one from the Alexandria database"}, "values": {"host_band_gap_eV": 1.52, "stable_charges": [0], "further_charges_may_be_stable": true, "transition_levels": []}, "ground_state": {"method": "r²SCAN+rVV10", "program": "our DFT code", "energy_above_hull_meV_per_atom": 23, "magnetic_order": "none"}, "notes_on_the_results": {"notes": ["VASP then ran HSE06 on two of the defect's structures and on the perfect cell, with the atoms held. Those are the states that were stable in r²SCAN or might become so, and the hybrid hasn't tested any other charge. The valence-band top is the perfect cell's highest level, moved by r²SCAN's step from its k-point to the true top, and the gap of 1.5 eV is HSE06's by our DFT code. These values leave out spin–orbit coupling, which narrows the ground state's gap by 0.27 eV.", "The defect is neutral at every Fermi level, with no level found in the gap. No positive state was found to be stable in the gap. No negative state was found to be stable in the gap.", "Counting from the valence-band top, the study from r²SCAN+rVV10's energies, in the same gap, has no level in the gap.", "At a charge of 0, it has 1 Se at 2.49 Å and 3 Zn at 2.55 to 2.78 Å, and one Se atom has moved 1.5 Å away from it.", "No run was made at a positive charge, since the search stops where PBEsol shows no level of the defect's own for more holes, so such a state isn't ruled out."]}, "run_times": {"this_property": ["Our DFT code, r²SCAN single point, 2 runs (8 atoms): 8 s (64 k-points) and 9 s (256 k-points) on 4 vCPUs.", "Our DFT code, r²SCAN single point with band energies, 3 runs (8 atoms): from 7 s (64 k-points, bands at 3 k-points) to 22 s (64 k-points, bands at 48 k-points) on 4 vCPUs, summing to 36 s.", "Our DFT code, HSE06 single point (8 atoms, 100 k-points): 50 s on 16 vCPUs (AMD EPYC).", "Our DFT code, r²SCAN DFPT Γ-point phonons, permittivity and Born charges with their ground state (8 atoms, 128 k-points, 432-point k-mesh for the density and further k-points of its own for the field's response): 63 s on 16 vCPUs (AMD EPYC).", "pydefect, finite-size charge corrections, 7 runs: 1 to 3 s each on 4 vCPUs (AMD EPYC), summing to 17 s.", "Its runs, timed or not, include those on the perfect crystal, and the semilocal search for the defect's structures."]}}